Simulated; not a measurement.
{"formula": "HoFe2Si2", "space_group": "I4/mmm", "property": "plasma frequency and Fermi velocity", "method": {"name": "r²SCAN", "program": "Our DFT code and BoltzTraP2 26.3.1", "known_error": "In our tests on 28 metals, its plasma frequencies missed the measured ones by 13% in the median and were mostly too high, most of all in the magnets Fe and FeSn, at 1.7 and 2.6 times the measured."}, "notes": ["BoltzTraP2 interpolated the bands from 556 irreducible k-points. The sums over the Fermi surface are at 300 K, without spin–orbit coupling. The plasma frequency is Drude's, unscreened. All electrons are taken to have one mean free path λ, which isn't calculated. Correlations that make electrons heavier are left out.", "These are the figures of the magnetic order that is given, and can change much with that order.", "The remaining notes are on the crystal's structure and ground state.", "Ho is calculated as trivalent, with its 4f electrons held in the core, so their moment and levels are left out. Its PAW file is pslibrary's, regenerated with an added f projector that was set by agreement with VASP.", "r²SCAN can give a metal moments that are too large, or that the real one lacks, and can choose the wrong order."], "structure": {"cell": {"a": 3.842, "c": 10.43}, "sites": [["Ho", "2a", 0, 0, 0], ["Fe", "4d", 0, 0.5, 0.25], ["Si", "4e", 0, 0, 0.3863]], "relaxed_in": "r²SCAN", "starting_structure": "a calculated one from the Materials Project"}, "values": {"plasma_frequency_eV": 3.98, "rms_fermi_velocity_1e5_m_per_s": 5.86, "resistivity_times_mean_free_path_1e-16_ohm_m2": 20.9, "lowest_plasma_frequency_eV": 3.45, "highest_plasma_frequency_eV": 4.87, "resistivity_times_mean_free_path_along_best_axis_1e-16_ohm_m2": 15.5, "resistivity_times_mean_free_path_along_worst_axis_1e-16_ohm_m2": 25.4, "spin_polarisation_of_current_percent": 85}, "ground_state": {"method": "r²SCAN", "program": "our DFT code", "energy_above_hull_meV_per_atom": 0, "magnetic_order_without_4f_moments": "ferromagnetic"}, "notes_on_the_results": {"notes": ["The plasma frequency is 3.45 eV in the ab plane and 4.87 along c, with a root mean square of 3.98.", "The resistivity times λ is 25.4 × 10⁻¹⁶ Ω m² in the ab plane and 15.5 along c, with a harmonic mean of 20.9.", "The mean plasma frequency is 3.83 eV for the majority spin and 1.09 eV for the minority spin, which add in squares. In these sums the two spins have 0.15 and 0.12 states per eV and atom, with root-mean-square velocities of 7.56 and 2.40 × 10⁵ m/s. With one relaxation time, the current's spin polarisation is 85%, in favour of the majority spin."]}, "run_times": {"this_property": ["Our DFT code, r²SCAN single point with band energies (5 atoms, 1,125 k-points, bands at 89 k-points, spin-polarised): 19 s on 4 vCPUs (AMD EPYC).", "Our DFT code, r²SCAN single point with band energies, 4 runs (5 atoms, 1,125 k-points, spin-polarised): from 8 s (bands at 264 k-points) to 10 s (bands at 556 k-points) on 16 vCPUs, summing to 36 s.", "BoltzTraP2, band interpolation and Boltzmann transport, 3 runs (5 atoms): from 9 s (8 bands, 89 irreducible k-points) to 13 s (8 bands, 556 irreducible k-points) on 4 vCPUs (Intel Xeon), summing to 34 s.", "Together these used 13 vCPU-minutes."]}}